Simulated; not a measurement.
{"formula": "Mn2Pd2Au5", "space_group": "Cc", "property": "Bader charges", "method": {"name": "r²SCAN, with Bader's analysis of the density", "program": "our DFT code", "known_error": "In our tests on over 100 crystals, our DFT code's and VASP's mean charges of an element differed by 0.01 e in the median, and by about 0.3 e at most, in perchlorates, where our DFT code's match a calculation with all the electrons."}, "notes": ["Sites are numbered by element in the order of the structure's list, and are given only where an element's atoms differ by 0.05 e or more.", "A Bader charge is not an oxidation state: in a salt it's usually smaller, and in an alloy it also counts how the atoms share the space.", "Our own script averages the atoms' charges, and gives any maximum of the density on a bond between two like atoms of a non-metal or metalloid to those atoms.", "Electrons between the atoms, as in an electride, count as an atom's unless the density has a maximum there.", "The values leave out spin–orbit coupling.", "The remaining notes are on the crystal's structure and ground state.", "r²SCAN can give a metal moments that are too large, or that the real one lacks, and can choose the wrong order."], "values": {"mean_charges_e": {"Mn": 1.03, "Pd": -0.16, "Au": -0.35}, "charges_of_unlike_sites_e": {"Pd1": -0.23, "Pd2": -0.09, "Au1": -0.31, "Au2": -0.36, "Au3": -0.39, "Au4": -0.26, "Au5": -0.43}, "mean_basin_volumes_Å3": {"Mn": 11.1, "Pd": 16.2, "Au": 18.5}}, "structure": {"cell": {"a": 12.562, "b": 8.488, "c": 5.689, "beta": 103.53}, "sites": [["Mn", "4a", 0, 0.1612, 0], ["Mn", "4a", 0.1754, 0.3326, 0.8144], ["Pd", "4a", 0.0064, 0.1691, 0.5019], ["Pd", "4a", 0.338, 0.1678, 0.6583], ["Au", "4a", 0.0084, 0.4941, 0.9837], ["Au", "4a", 0.1658, 0.0072, 0.834], ["Au", "4a", 0.1699, 0.329, 0.3172], ["Au", "4a", 0.3396, 0.1678, 0.1561], ["Au", "4a", 0.3402, 0.4981, 0.6601]], "relaxed_in": "r²SCAN", "starting_structure": "a calculated one from the Alexandria database"}, "ground_state": {"method": "r²SCAN", "program": "our DFT code", "energy_above_hull_meV_per_atom": 24, "magnetic_order": "antiferromagnetic"}, "run_times": {"this_property": ["Our DFT code, r²SCAN single point with Bader charges (36 atoms, 168 k-points, spin-polarised): 20 min on 16 vCPUs (Intel Xeon)."]}}